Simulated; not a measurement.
{"formula": "FeO", "space_group": "P2_1/m", "property": "relaxed structure and ground state", "method": {"name": "PBEsol", "program": "dft", "in_general": "The crystal is relaxed with density functional theory in a plane-wave PAW code, using PBEsol, a GGA functional, with spin. DFT starts from a learned potential's guess (PET-MAD or PET-OMat) where that lies near the starting structure, and from the starting structure too where the guess goes far. A few collinear magnetic orders are tried wherever a moment survives, and the relaxation keeps the starting symmetry unless such an order lowers it. All this is at 0 K, for perfectly ordered crystals, without zero-point energy, spin–orbit coupling, a Hubbard U or long-range dispersion forces.", "caveats": ["The ground state's runs didn't search the filling of the open d or f shell, so a state of lower energy, perhaps with a gap, may have been missed.", "Real wüstite lacks some of its Fe. This is ideal FeO, starting from the slightly rhombohedral cell that was measured at 10 K."]}, "structure": {"cell": {"a": 2.985, "b": 2.886, "c": 4.333, "beta": 96.42}, "sites": [["Fe", "2e", 0.1993, 0.25, 0.214], ["O", "2e", 0.2845, 0.25, 0.7238]], "relaxed_in": "PBEsol", "starting_structure": "a measured one from the Crystallography Open Database", "before_relaxation": {"space_group": "R-3m", "cell": {"a": 3.037, "c": 7.553}, "sites": [["Fe", "3a", 0, 0, 0], ["O", "3b", 0, 0, 0.5]]}}, "values": {"volume_Å3_per_atom": 9.27, "density_g_per_cm3": 6.43, "formation_energy_eV_per_atom": -0.885, "band_gap_eV": 0.0, "magnetic_order": "antiferromagnetic", "net_spin_moment_μB_per_formula_unit": 0.0, "largest_atomic_spin_moment_μB": 3.22}, "measured": ["The calculation began from the structure of COD 9002669 (Fjellvåg et al., American Mineralogist 87, 347, 2002)."], "notes_on_the_results": {"notes": ["Relaxed FeO: space group P2_1/m, 4 atoms in the primitive cell, 9.27 Å³ per atom, 6.43 g/cm³", "The crystal began in space group R-3m with 2 atoms in the primitive cell, and lost some of that symmetry.", "Neighbours: Fe has 6 O at 2.08 to 2.20 Å and 2 Fe at 2.54 Å [FeO₆ octahedron, angles 83 to 107°]. O has 6 Fe at 2.08 to 2.20 Å.", "Formation energy: −0.885 eV per atom, from hcp Fe (space group P6_3/mmc, antiferromagnetic in PBEsol, unlike the real metal; PBEsol puts this form 37 meV per atom lower than bcc Fe) and O₂ molecules.", "Magnetism: antiferromagnetic, with no net moment. Spins are parallel out to 3.08 Å, and opposed in all of the Fe–Fe pairs at 3.21 Å and in all at 3.23 Å. The spins form (001) layers 1.8 to 2.5 Å apart, two up and two down. The pairs that O bridges at over 140° are Fe–O–Fe at 4.15 Å (165°), all parallel; and Fe–O–Fe at 4.33 Å (167°), all opposed. The moments within atomic spheres, whose radii are about 0.4 of each atom's shortest bond and so grow with it, are Fe ±3.22, O ±0.21 μB.", "This is the lowest state found from 13 collinear starts. On one structure from earlier in the search, far from the final one, rougher runs with fewer k-points give the states these energies in meV per Fe, by the share of Fe–Fe pairs that are opposed: none at 2.88 Å, all at 3.07 Å and all at 4.21 Å, −82; none at 2.88 Å, half at 3.07 Å and half at 4.21 Å, −60; parallel, 0; this order (1/3 at 2.88 Å, 1/3 at 3.07 Å and 1/3 at 4.21 Å), +10.8. With each relaxed and with the full k-points, this state lies 64 meV per Fe below parallel spins. The order that is lowest in the list ends 15.7 meV per Fe above this one. The list leaves out further states, from +36 up.", "This order ends lower than in the list, after a relaxation that strains the crystal by up to 3.3% and shifts atoms by up to 0.21 Å.", "Parallel spins gain 33 meV per Fe by a distortion that changes the crystal's symmetry, to which an opposed order led, and the comparison allows for that.", "Band gap (PBEsol): none, so it is a metal. The density of states at the Fermi level, averaged over about 0.1 eV, is 0.47 per eV per atom."]}, "run_times": {"this_calculation": ["PBEsol single point, 17 runs: from 1 s (2 atoms, 432 k-points, spin-polarised) to 9 s (8 atoms, 256 k-points, spin-polarised, light settings) on 4 vCPUs, summing to 52 s.", "PBEsol single point, 2 runs (8 atoms, 1,248 k-points, spin-polarised): 10 to 18 s each on 16 vCPUs (Intel Xeon).", "PBEsol relaxation, 5 runs (spin-polarised): from 6 s (4 atoms, 1,323 k-points, 2 steps) to 54 s (4 atoms, 1,323 k-points, 10 steps) on 4 vCPUs (AMD EPYC), summing to 2.0 min.", "PBEsol relaxation, 6 runs (spin-polarised): from 20 s (4 atoms, 5,776 k-points, 4 steps) to 83 s (8 atoms, 486 k-points, 24 steps) on 16 vCPUs (Intel Xeon), summing to 4.2 min.", "PBEsol single point with band energies (8 atoms, 1,248 k-points, bands at 789 k-points, spin-polarised): 16 s on 16 vCPUs (AMD EPYC).", "Together these used 91 vCPU-minutes."]}}